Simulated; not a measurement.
{"formula": "LiInGe", "space_group": "F-43m", "property": "Seebeck coefficient against doping and temperature", "of": {"carriers": "holes"}, "method": {"name": "Boltzmann equation at a constant relaxation time, on r²SCAN's bands with spin–orbit coupling", "program": "The DFT code and BoltzTraP2 26.3.1", "known_error": "In our tests on six undoped semimetals at 300 K, it had the wrong sign in four, and missed the measured coefficients by 9 to 177 μV/K. In later tests with the DFT code on ScAs and WSi₂, whose bands overlap by over 1 eV, it had the right signs, and missed their small coefficients by up to 7 μV/K. In our tests on 18 doped crystals with gaps under 1 eV in r²SCAN, it missed 76 measured coefficients by 24 μV/K in the median, and nine in ten by under 100."}, "notes": ["BoltzTraP2 interpolated the bands from 199 k-points that symmetry leaves distinct, and misses further points near the edges by about 1 meV.", "The undoped values hang on the gap, and the coefficient above all on the assumption that electrons and holes have the same relaxation time.", "Each mass is that of one parabolic band with as many holes and the same conductivity or Seebeck coefficient. Those are of the holes alone, and count the undoped crystal's own among them.", "While one sign of carrier conducts, the coefficient depends on how the relaxation time changes with energy, and not on its length. The second set of values has scattering in proportion to the density of states, which in doped crystals missed measurements by more, nearly always falling short, and sometimes had the wrong sign.", "Doping only moves the Fermi level in the static crystal's bands, which is crude at 10²¹ per cm³. Phonon drag and polarons are left out, and whether the crystal can be so doped or so heated isn't calculated."], "caution": "Some of these results are doubtful; see the notes after them.", "structure": {"cell": {"a": 6.319}, "sites": [["Li", "4a", 0, 0, 0], ["In", "4b", 0.5, 0.5, 0.5], ["Ge", "4c", 0.25, 0.25, 0.25]], "relaxed_in": "r²SCAN", "starting_structure": "a calculated one from the Materials Project"}, "values": {"net_doping_per_cm3": [1e+18, 1e+19, 1e+20, 1e+21], "seebeck_coefficient_microvolt_per_K": {"300 K": [82, 179, 80, null], "600 K": [-47, 158, 143, null], "900 K": [-52, 18, 174, null]}, "seebeck_coefficient_with_scattering_by_density_of_states_microvolt_per_K": {"300 K": [-98, -83, 32, null], "600 K": [-63, -96, 27, null], "900 K": [-52, -61, -18, null]}, "conductivity_over_relaxation_time_1e18_per_ohm_m_s": {"300 K": [0.31, 1.3, 13, null], "600 K": [1.4, 1.8, 12, null], "900 K": [4.6, 4.6, 13, null]}, "undoped_seebeck_coefficient_microvolt_per_K": {"300 K": -57, "600 K": -78, "900 K": -60}, "undoped_seebeck_coefficient_with_scattering_by_density_of_states_microvolt_per_K": {"300 K": -59, "600 K": -58, "900 K": -51}, "undoped_conductivity_over_relaxation_time_1e18_per_ohm_m_s": {"300 K": 0.35, "600 K": 1.4, "900 K": 4.6}, "undoped_carriers_of_each_sign_per_cm3": {"300 K": 3.8e+17, "600 K": 4e+18, "900 K": 1.7e+19}, "fermi_level_below_the_valence_band_top_eV": {"300 K": [-0.03, 0.04, 0.18, null], "600 K": [-0.06, -0.01, 0.16, null], "900 K": [-0.05, -0.02, 0.13, null]}, "conductivity_mass_in_electron_masses": {"300 K": [0.21, 0.22, 0.22, null], "600 K": [0.22, 0.22, 0.23, null], "900 K": [0.23, 0.23, 0.23, null]}, "seebeck_mass_in_electron_masses": {"300 K": [0.35, 0.4, 0.6, null], "600 K": [0.5, 0.51, 0.62, null], "900 K": [0.6, 0.6, 0.65, null]}, "highest_power_factor_over_relaxation_time_1e10_W_per_m_K2_s": {"300 K": 8.5, "600 K": 28, "900 K": 52}, "doping_at_that_power_factor_per_cm3": {"300 K": 2e+20, "600 K": 2e+20, "900 K": 3e+20}, "seebeck_coefficient_at_that_power_factor_microvolt_per_K": {"300 K": 65, "600 K": 104, "900 K": 116}, "with_a_coefficient_of_at_least_100_microvolt_per_K": {"highest_power_factor_over_relaxation_time_1e10_W_per_m_K2_s": {"300 K": 7.3}, "doping_at_that_power_factor_per_cm3": {"300 K": 6e+19}, "seebeck_coefficient_at_that_power_factor_microvolt_per_K": {"300 K": 101}}, "gap_of_these_bands_eV": 0.0}, "ground_state": {"method": "r²SCAN", "program": "dft", "energy_above_hull_meV_per_atom": 0, "magnetic_order": "none"}, "notes_on_the_results": {"notes": ["The undoped crystal's own electrons and holes change the coefficient by 10 μV/K or more up to 10¹⁸ per cm³ at 300 K, up to 10¹⁹ at 600 K and up to 10²⁰ at 900 K, and the second set's often at heavier doping and lower temperature too. Those values, of which some even have their sign reversed, hang on the gap, and on giving electrons and holes the same relaxation time. r²SCAN can close a real gap.", "The bands have next to no gap or overlap, against a gap or overlap of under 0.05 eV without spin–orbit coupling. A narrow gap or an overlap can change much with the method, and these results with it.", "Within 0.3 eV of their top, the valence bands have maxima at Γ (one valley), at Γ (one valley, 0.16 eV lower) and at Γ (one valley, 0.26 eV lower).", "If the real crystal has a gap, even HSE06 may leave it too narrow or closed, since the structure was relaxed without one, which can move the bonds that set it.", "A null Seebeck coefficient at one doping is where the Fermi level would lie over 0.5 eV beyond the gap, which wasn't calculated.", "The highest power factor is sought among the dopings of 10¹⁷ to 10²¹ per cm³ that give the coefficient the carriers' own sign, and leave the Fermi level within 0.5 eV of the gap. At 300 K its coefficient is under 100 μV/K in size, so the carriers' own conduction of heat would leave a poor thermoelectric.", "The remaining notes are on the crystal's structure and ground state.", "Learned potentials relaxed some other structures of this formula and put them higher, and DFT didn't calculate them, so one may still be lower.", "The ground state's bands, in r²SCAN, touch or overlap only slightly, and that functional can close a real gap."]}, "run_times": {"this_property": ["r²SCAN+SOC single point with band energies, 4 runs (3 atoms, 9×9×9 k-mesh): from 8 s (bands at 35 k-points) to 18 s (bands at 67 k-points) on 4 vCPUs, summing to 54 s.", "BoltzTraP2, band interpolation and Boltzmann transport (3 atoms, 10 bands, 199 irreducible k-points): 23 s on 4 vCPUs (AMD EPYC).", "BoltzTraP2, band interpolation and search for valleys (3 atoms, 10 bands, 199 irreducible k-points): 31 s on 4 vCPUs (AMD EPYC).", "Together these used 7.2 vCPU-minutes."]}}